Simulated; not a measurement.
{"formula": "MgPd8Te2", "space_group": "P-1", "property": "plasma frequency and Fermi velocity", "method": {"name": "r²SCAN", "program": "The DFT code and BoltzTraP2 26.3.1", "known_error": "In our tests on 28 metals, its plasma frequencies missed the measured ones by 13% in the median and were mostly too high, most of all in the magnets Fe and FeSn, at 1.7 and 2.6 times the measured."}, "notes": ["BoltzTraP2 interpolated the bands from 4592 irreducible k-points. The sums over the Fermi surface are at 300 K, without spin–orbit coupling. The plasma frequency is Drude's, unscreened. All electrons are taken to have one mean free path λ, which isn't calculated. Correlations that make electrons heavier are left out."], "structure": {"cell": {"a": 4.948, "b": 5.678, "c": 7.503, "alpha": 107.66, "beta": 107.34, "gamma": 96.73}, "sites": [["Mg", "1a", 0, 0, 0], ["Pd", "2i", 0.1915, 0.9486, 0.3731], ["Pd", "2i", 0.2066, 0.4351, 0.3325], ["Pd", "2i", 0.2673, 0.6315, 0.0324], ["Pd", "2i", 0.3722, 0.8738, 0.7667], ["Te", "2i", 0.2843, 0.3659, 0.6805]], "relaxed_in": "r²SCAN", "starting_structure": "a calculated one from the Alexandria database"}, "values": {"plasma_frequency_eV": 3.41, "rms_fermi_velocity_1e5_m_per_s": 4.38, "resistivity_times_mean_free_path_1e-16_ohm_m2": 20.3, "lowest_plasma_frequency_eV": 2.85, "highest_plasma_frequency_eV": 4.06, "resistivity_times_mean_free_path_along_best_axis_1e-16_ohm_m2": 15.2, "resistivity_times_mean_free_path_along_worst_axis_1e-16_ohm_m2": 26.1}, "ground_state": {"method": "r²SCAN", "program": "dft", "energy_above_hull_meV_per_atom": 50, "magnetic_order": "none"}, "notes_on_the_results": {"notes": ["The plasma frequency is 4.06 eV at 15° from a, 3.20 at 14° from [101] and 2.85 at 14° from the normal to the ac plane, with a root mean square of 3.41. On their own k-mesh, these sums have 0.39 states per eV and atom at the Fermi level.", "The resistivity times λ is 15.2 × 10⁻¹⁶ Ω m² at 13° from a, 22.7 at 19° from the normal to the ab plane and 26.1 at 13° from the normal to the ac plane, with a harmonic mean of 20.3.", "The remaining notes are on the crystal's structure and ground state.", "Another structure of this formula, one from Alexandria in space group C2/m, lies 24 meV per atom below the crystal."]}, "run_times": {"this_property": ["r²SCAN single point with band energies, 12 runs (11 atoms, 270 k-points): from 19 s (bands at 320 k-points) to 60 s (bands at 919 k-points) on 16 vCPUs, summing to 9.2 min.", "BoltzTraP2, band interpolation and Boltzmann transport, 3 runs (11 atoms): from 4 s (5 bands, 232 irreducible k-points) to 14 s (6 bands, 1,718 irreducible k-points) on 4 vCPUs (AMD EPYC), summing to 23 s.", "BoltzTraP2, band interpolation and Boltzmann transport (11 atoms, 6 bands, 4,592 irreducible k-points): 45 s on 32 vCPUs (AMD EPYC).", "Together these used 2.9 vCPU-hours."]}}